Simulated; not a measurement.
{"formula": "RbBi2(SeO3)F5", "space_group": "P2_1/c", "property": "band gap", "method": {"name": "HSE06, without phonons or spin–orbit coupling, but for the values that name the coupling", "program": "dft", "known_error": "In our tests on 56 compounds of Tl, Pb or Bi, HSE06 without spin–orbit coupling missed the measured gap by 0.5 eV on average, and was usually too wide."}, "notes": ["The change that spin–orbit coupling makes to the gap is from HSE06 made self-consistent with it.", "HSE06's band edges weren't searched for again with the coupling, so its gap with that may really be narrower.", "In our tests on 16 gaps under 4 eV, HSE06 with the coupling was 0.2 eV narrower than measured on average, and it can be 1 eV narrower in an ionic crystal."], "caution": "The crystal's structure or ground state is in some doubt; see the notes after the results.", "values": {"band_gap_eV": 4.8, "gap_type": "direct", "valence_top_at": "Γ", "conduction_bottom_at": "Γ", "least_direct_gap_eV": 4.8, "band_gap_with_spin_orbit_eV": 3.96, "least_direct_gap_with_spin_orbit_eV": 3.96}, "structure": {"cell": {"a": 9.493, "b": 8.86, "c": 8.954, "beta": 91.8}, "sites": [["Rb", "4e", 0.0128, 0.2431, 0.0213], ["Bi", "4e", 0.2571, 0.507, 0.2638], ["Bi", "4e", 0.2925, 0.5313, 0.7694], ["Se", "4e", 0.4811, 0.242, 0.4763], ["O", "4e", 0.3646, 0.7311, 0.9232], ["O", "4e", 0.4868, 0.6092, 0.6394], ["O", "4e", 0.4971, 0.0913, 0.3577], ["F", "4e", 0.0308, 0.0118, 0.7596], ["F", "4e", 0.1739, 0.748, 0.2154], ["F", "4e", 0.2098, 0.0236, 0.5119], ["F", "4e", 0.2154, 0.0134, 0.0117], ["F", "4e", 0.2335, 0.2466, 0.7663]], "relaxed_in": "r²SCAN", "starting_structure": "a measured one from the Crystallography Open Database"}, "ground_state": {"method": "r²SCAN", "program": "dft", "energy_above_hull_meV_per_atom": 0, "band_gap_eV": 4.03, "band_gap_with_spin_orbit_eV": 3.23, "magnetic_order": "none"}, "notes_on_the_results": {"notes": ["The remaining notes are on the crystal's structure and ground state.", "The crystal's relaxation began in space group P-1 with 48 atoms in the primitive cell, and ended within 0.03 Å of the higher symmetry of space group P2_1/c.", "The ground state's band edges weren't searched for again with spin–orbit coupling, so its gap with that may be too wide."]}, "run_times": {"this_property": ["HSE06 single point with band energies (48 atoms, 8 k-points, bands at 5 k-points): 63 s on 32 vCPUs (Intel Xeon).", "HSE06 single point (48 atoms, 8 k-points): 56 s on 32 vCPUs (Intel Xeon).", "HSE06+SOC single point (48 atoms, 8 k-points): 4.2 min on 32 vCPUs (Intel Xeon).", "Together these used 3.3 vCPU-hours."]}}